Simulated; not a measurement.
{"formula": "Na4La3CeS8", "space_group": "R-3m", "property": "lattice thermal conductivity", "of": {"temperature_K": 300}, "method": {"name": "the phonons' Boltzmann equation with three-phonon, four-phonon and isotope scattering but none by spins, and wave-like tunnelling between branches, on forces from r²SCAN+rVV10", "program": "The DFT code, phono3py 4.13 and FourPhonon 1.3, with our own scripts for the force constants", "known_error": "In our test of r²SCAN near 300 K on 44 crystals that are bonded in three dimensions, it lay typically 13% above single crystals' measured values and 50% above polycrystals', and one in ten was off by a factor of 2. None of those was a metal or a magnet, or held hydrogen."}, "notes": ["La and Ce are ordered here on sites with like surroundings, over which a real sample may mix them at random. The conductivity is the ordered model's. Scattering by disorder is left out, so the disordered alloy's may be several times lower, above all where it mixes unlike masses.", "The conductivity is a mean over directions, for the perfect lattice as it is at 0 K, whether or not that survives to this temperature.", "The force constants were fitted to the forces in 84 randomly displaced supercells, with Born charges found by perturbation theory with PBEsol+U, on the crystal as relaxed in that, with a U of 4 eV on Ce.", "The forces are those of the ferromagnetic state that was calculated, at 0 K. Heat that the spins carry is left out, and so is their scattering of phonons. That scattering would lower the lattice's part, above all where the spins are disordered. In our test at 300 K, MnF₂, MnO and MnTe, and NiO and Fe₂O₃ with a U, came out at 0.7 to 1.4 times their measured conductivities, but Cr₂O₃ at 3.4 times.", "The strongest bonds set the cubic forces' share, which says little of a loosely held atom.", "The carriers' medians are weighted by the heat that each mode carries, and that of the free path needn't be the product of the other two. These medians follow whichever modes still carry the heat, so more scattering can raise them.", "Branches are counted from the lowest at each wavevector.", "The phonons' mesh has 441 wavevectors, and a listed mode's share of the heat is that of all its equivalent wavevectors together. The modes nearest Γ also stand for the longer waves that the mesh misses, so their shares, and those of the lowest frequencies, depend on the mesh.", "Tunnelling between branches is in the conductivity, and is left out of the shares of the heat and of the medians.", "This cell is nearly made up of copies of a smaller one, whose branches it folds together, so tunnelling's share isn't settled. In our test, on structures that a learned potential relaxed and with its forces, practically pure MgO, Si and AlN in cells of 16 to 64 atoms got 11 to 25% less conductivity than in their own cells, and up to 22% of it counted as tunnelling, against under 1%.", "An element's sites are numbered in the order in which the structure lists them.", "The heat capacity and the diffusivity too are the vibrations' alone.", "Wavevectors q are in the reciprocal axes of the conventional cell.", "The remaining notes are on the crystal's structure and ground state.", "r²SCAN leaves the 4f electron of trivalent Ce at the Fermi level, which can make an insulator a metal. A partly filled 4f shell has several states in r²SCAN, and a calculation can end in one that is up to 0.1 eV per atom above the lowest.", "r²SCAN+rVV10 can choose the wrong magnetic order, or give one to a crystal that really has none."], "caution": "The crystal's structure or ground state is in some doubt; see the notes after the results.", "structure": {"cell": {"a": 8.39, "c": 19.649}, "sites": [["Na", "3a", 0, 0, 0], ["Na", "9e", 0.5, 0, 0], ["La", "9d", 0.5, 0, 0.5], ["Ce", "3b", 0, 0, 0.5], ["S", "6c", 0, 0, 0.2465], ["S", "18h", 0.1654, 0.8346, 0.5795]], "relaxed_in": "r²SCAN+rVV10", "starting_structure": "a calculated one from the Alexandria database"}, "values": {"conductivity_W_per_m_K": 3.5, "conductivity_by_axis_W_per_m_K": {"a": 4.1, "b": 4.1, "c": 2.2}, "isotopically_pure_conductivity_W_per_m_K": 3.5, "conductivity_in_100_nm_grains_W_per_m_K": 2.4, "conductivity_by_axis_within_one_100_nm_grain_W_per_m_K": {"a": 3.1, "b": 3.1, "c": 1.1}, "frequency_below_which_heat_is_carried_in_100_nm_grains_cm-1": {"50%": 69, "90%": 115}, "percent_of_heat_by_the_lowest_three_branches_in_100_nm_grains": 44, "lattice_thermal_diffusivity_mm2_per_s": 2.2, "isochoric_heat_capacity_MJ_per_m3_K": 1.56, "heat_carriers": {"median_free_path_nm": 22, "median_speed_km_per_s": 2.4, "median_lifetime_ps": 8.7, "percent_of_heat_capacity_that_carries_half_the_heat": 1.7}, "frequency_below_which_heat_is_carried_cm-1": {"50%": 57, "90%": 107}, "percent_of_heat_by_frequency_cm-1": {"0 to 20": 4, "20 to 40": 34, "40 to 60": 15, "60 to 80": 15, "80 to 100": 17, "100 to 120": 9, "120 to 140": 2, "over 140": 4}, "percent_of_heat_by_branch": {"1": 17, "2": 19, "3": 21, "4": 5, "5": 2, "6": 5, "7 to 48": 32}, "modes_that_carry_the_most_heat": [{"branch": 3, "at": "q = (1/7, 0, 0)", "equivalent_wavevectors": 6, "frequency_cm-1": 33, "speed_km_per_s": 5.0, "lifetime_ps": 28, "percent_of_heat": 5.6}, {"branch": 1, "at": "q = (0, 1/7, 1/3)", "equivalent_wavevectors": 6, "frequency_cm-1": 21, "speed_km_per_s": 2.3, "lifetime_ps": 150, "percent_of_heat": 5.4}, {"branch": 2, "at": "q = (0, 1/7, 1/3)", "equivalent_wavevectors": 6, "frequency_cm-1": 23, "speed_km_per_s": 2.6, "lifetime_ps": 110, "percent_of_heat": 5.2}, {"branch": 3, "at": "q = (0, 0, 1/3)", "equivalent_wavevectors": 2, "frequency_cm-1": 21, "speed_km_per_s": 3.7, "lifetime_ps": 150, "percent_of_heat": 5.0}, {"branch": 1, "at": "q = (1/7, 0, 2/3)", "equivalent_wavevectors": 6, "frequency_cm-1": 32, "speed_km_per_s": 2.3, "lifetime_ps": 99, "percent_of_heat": 2.9}, {"branch": 2, "at": "q = (1/7, 0, 0)", "equivalent_wavevectors": 6, "frequency_cm-1": 19, "speed_km_per_s": 2.9, "lifetime_ps": 29, "percent_of_heat": 2.0}, {"branch": 3, "at": "q = (1/7, 0, 1/3)", "equivalent_wavevectors": 6, "frequency_cm-1": 38, "speed_km_per_s": 4.4, "lifetime_ps": 12, "percent_of_heat": 1.6}, {"branch": 2, "at": "q = (0, 2/7, 1/3)", "equivalent_wavevectors": 6, "frequency_cm-1": 39, "speed_km_per_s": 2.5, "lifetime_ps": 49, "percent_of_heat": 1.6}], "heat_capacity_weighted_anharmonic_linewidth_percent_of_frequency": 2.5, "cubic_forces_at_classical_thermal_displacements_percent_of_harmonic": 18, "four_phonon_percent_of_heat_carrying_phonons_scattering": 10, "tunnelling_percent_of_conductivity": null}, "ground_state": {"method": "r²SCAN+rVV10", "program": "dft", "energy_above_hull_meV_per_atom": 0, "magnetic_order": "ferromagnetic", "kind_of_order_is_decided_in_this_method": false}, "notes_on_the_results": {"notes": ["The conductivity would be 11% higher without four-phonon scattering, and unchanged in the relaxation-time approximation.", "Our own correction for the longest sound waves, which phono3py's mesh samples poorly, gives 10% of the conductivity.", "The grains' walls are taken to scatter every phonon. The conductivity in grains includes 0.27 W/(m K) of tunnelling, which was calculated again with the walls' scattering added to the modes' widths. The values by axis within one grain include tunnelling.", "Tunnelling isn't calculated again for the mean values without four-phonon scattering and with one isotope of each element, but is held at 0.27 W/(m K).", "By the fitted force constants, the lowest optical mode at Γ is 62 cm⁻¹, moving the atoms mostly along c, with 79% of its kinetic energy on La and 13% on S (10% on S2); and the lowest mode of the waves that double the cell, at q = (0, 0, 3/2), is 44 cm⁻¹, moving the atoms mostly perpendicular to c, with 57% of its kinetic energy on La, 23% on S (17% on S2) and 20% on Ce. A mode can be low because its atoms are heavy, so these shares needn't show which atom is held most loosely.", "A separate calculation of its harmonic spectrum, by frozen waves, found no imaginary mode at its own wavevectors.", "The remaining notes are on the crystal's structure and ground state.", "The magnetic order is undecided, since the lowest states are too close to rank with confidence. The spins lie 8.1 Å or more apart and hardly couple, so they would be paramagnetic at all but the lowest temperatures.", "Beside the open 4f shell of trivalent Ce, the gap in r²SCAN+rVV10 usually opens at the 4f levels, and one of this size was typically a third of HSE06's in our tests."]}, "run_times": {"this_property": ["Drawing of randomly displaced supercells: 2 s on 4 vCPUs (AMD EPYC).", "r²SCAN+rVV10 single point, 88 runs (spin-polarised): from 14 s (48 atoms, 4 k-points) to 2.0 min (48 atoms, 18 k-points) on 16 vCPUs, summing to 67 min.", "PBEsol+U single point, 5 runs (16 atoms, spin-polarised): from 5 s (16 k-points, light settings) to 18 s (98 k-points) on 4 vCPUs (AMD EPYC), summing to 46 s.", "PBEsol+U search for the lowest filling of the orbitals, 2 runs (16 atoms, 9 k-points, spin-polarised, light settings): 6 to 15 s each on 4 vCPUs (AMD EPYC).", "PBEsol+U relaxation (16 atoms, 3×3×3 k-mesh, spin-polarised, 5 steps): 59 s on 4 vCPUs (AMD EPYC).", "PBEsol+U single point with band energies, 2 runs (16 atoms, 98 k-points, spin-polarised): 9 s (bands at 25 k-points) and 14 s (bands at 36 k-points) on 16 vCPUs (AMD EPYC).", "PBEsol+U DFPT permittivity and Born charges with their ground state (16 atoms, 50 k-points, 144-point k-mesh for the field's response in a reduced basis, spin-polarised): 2.0 min on 16 vCPUs (AMD EPYC).", "phono3py and FourPhonon, phonon Boltzmann transport with three-phonon scattering and randomly sampled four-phonon processes, after a fit of force constants to given forces (16 atoms, 441 three-phonon q-points): 2.6 min on 16 vCPUs (AMD EPYC).", "Together these used 19 vCPU-hours."]}}